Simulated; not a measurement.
{"formula": "Mg2GaSbN4", "space_group": "Pmn2_1", "property": "elastic stiffness", "method": {"name": "r²SCAN, from the stresses under strains of about 1% with the atoms relaxed, at 0 K", "program": "dft", "known_error": "In our tests of r²SCAN on semiconductors and insulators without moments, the bulk modulus was typically 6% from the measured one (167 crystals), and the shear modulus 4%, mostly too high (57)."}, "notes": ["The constants are the independent ones, in Voigt's notation, with x along a and y in the plane of a and b.", "The first three moduli are a polycrystal's, as Hill's means of Reuss's and Voigt's bounds, and they give the sound speeds and the Debye temperature. The hydrostatic bulk modulus is a single crystal's, in the limit of zero pressure. The minimum conductivity is Cahill's estimate of what vibrations alone would carry in the same solid fully disordered, at high temperature, and isn't the crystal's.", "An elastically stable crystal can still have unstable vibrations.", "The values leave out spin–orbit coupling.", "The remaining notes are on the crystal's structure and ground state.", "The gap in r²SCAN is typically 20 to 30% too narrow, by our tests."], "values": {"bulk_modulus_GPa": 143, "shear_modulus_GPa": 74.5, "young_modulus_GPa": 191, "poisson_ratio": 0.28, "elastically_stable": true, "elastic_constants_GPa": {"C11": 279, "C12": 90.4, "C13": 73.0, "C22": 256, "C23": 89.3, "C33": 250, "C44": 75.2, "C55": 64.6, "C66": 60.8}, "density_g_per_cm3": 4.79, "hydrostatic_bulk_modulus_GPa": 143, "bulk_modulus_bounds_GPa": [143, 143], "shear_modulus_bounds_GPa": [73.5, 75.6], "universal_anisotropy_index": 0.14, "bulk_over_shear_modulus": 1.92, "young_moduli_along_x_y_z_GPa": [239, 208, 212], "linear_compressibilities_along_x_y_z_per_TPa": [2.19, 2.24, 2.56], "longitudinal_sound_speed_km_per_s": 7.12, "transverse_sound_speed_km_per_s": 3.95, "mean_sound_speed_km_per_s": 4.39, "debye_temperature_K": 559, "minimum_lattice_thermal_conductivity_W_per_m_K": 1.5}, "structure": {"cell": {"a": 6.55, "b": 5.872, "c": 5.34}, "sites": [["Mg", "4b", 0.2497, 0.1658, 0], ["Ga", "2a", 0, 0.3377, 0.4949], ["Sb", "2a", 0, 0.6579, 0.9945], ["N", "2a", 0, 0.3436, 0.1298], ["N", "2a", 0, 0.6499, 0.6212], ["N", "4b", 0.2482, 0.1757, 0.6063]], "relaxed_in": "r²SCAN", "starting_structure": "a calculated one from the Alexandria database"}, "ground_state": {"method": "r²SCAN", "program": "dft", "energy_above_hull_meV_per_atom": 3, "magnetic_order": "none"}, "run_times": {"this_property": ["r²SCAN relaxation in a fixed cell for the elastic constants, 7 runs (16 atoms, 96 k-points): from 8 s (1 step) to 22 s (5 steps) on 16 vCPUs (AMD EPYC), summing to 2.0 min."]}}